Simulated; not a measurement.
{"formula": "AuSn2GeTe4", "space_group": "P2/m", "property": "electric field gradients and quadrupole couplings", "method": {"name": "r²SCAN+rVV10", "program": "dft", "known_error": "In our tests on 74 crystals, 83 quadrupole couplings of various elements lay typically 10% from the measured ones, and within 25% four times in five, though small ones can be far off."}, "notes": ["The gradients are for atoms at rest. Vzz is the tensor's principal value of largest size. A coupling is the size of eQVzz/h, for the isotope's tabulated quadrupole moment Q (Stone, IAEA, INDC(NDS)-0833, 2021). A site's number counts its element's sites in the structure's order. The gradients are calculated with harder PAW data than usual, which can change the gradients at elements other than Au by about a tenth.", "Spin–orbit coupling is left out, which can move the gradients at and beside Au, Sn and Te. In our tests it moved some heavy elements' by next to nothing, and Bi's in Bi₂Se₃ by over half."], "caution": "Some of these results are doubtful; see the notes after them.", "values": {"sites": {"Sn1": {"Vzz_1e21_V_per_m2": -1.75, "asymmetry": 0.05}, "Sn2": {"Vzz_1e21_V_per_m2": null}, "Ge": {"Vzz_1e21_V_per_m2": -1.22, "asymmetry": 0.29, "isotope": "73Ge", "quadrupole_coupling_size_MHz": 5.8, "highest_NQR_line_MHz": 0.96}, "Te1": {"Vzz_1e21_V_per_m2": -1.02, "asymmetry": 0.53}, "Te2": {"Vzz_1e21_V_per_m2": null}}}, "structure": {"cell": {"a": 7.404, "b": 4.273, "c": 7.427, "beta": 110.09}, "sites": [["Au", "1a", 0, 0, 0], ["Sn", "1e", 0.5, 0.5, 0], ["Sn", "1g", 0.5, 0, 0.5], ["Ge", "1f", 0, 0.5, 0.5], ["Te", "2m", 0.2353, 0, 0.7434], ["Te", "2n", 0.2313, 0.5, 0.2412]], "relaxed_in": "r²SCAN+rVV10", "starting_structure": "a calculated one from the Alexandria database"}, "ground_state": {"method": "r²SCAN+rVV10", "program": "dft", "energy_above_hull_meV_per_atom": 52, "magnetic_order": "none"}, "notes_on_the_results": {"notes": ["In 10²¹ V/m², Vzz comes out as −0.65 (asymmetry 0.36) at Sn2 and −3.46 (asymmetry 0.51) at Te2. That isn't given as a value, since it changes much with the k-points.", "At Au, a coarser mesh of k-points changes the gradient by 21%.", "By Löwdin's projections, Au's d orbitals hold 9.75 electrons, and dxy + dx²−y² − (dxz + dyz)/2 − dz² is −0.01, with z along the axis of Vzz. These counts move charge from anions to cations, so they compare only between sites with like neighbours, and to about 0.03 electron. A positive imbalance makes Vzz more positive, but uneven p orbitals, which aren't counted, often outweigh it.", "At Sn1, Ge and Te1, a coarser mesh of k-points may change the gradient by up to a quarter, or by 0.04 × 10²¹ V/m² where it is small."]}, "run_times": {"this_property": ["r²SCAN+rVV10 single point with electric field gradients, 2 runs (8 atoms, 800 eV cutoff): 86 s (864 k-points) and 1.7 min (1,760 k-points) on 16 vCPUs (AMD EPYC).", "r²SCAN+rVV10 single point (8 atoms, 384 k-points): 16 s on 16 vCPUs (AMD EPYC).", "Together these used 55 vCPU-minutes."]}}